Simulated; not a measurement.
{"formula": "CuMgVO4", "space_group": "Cmcm", "property": "relaxed structure and formation energy", "method": {"name": "r²SCAN", "program": "dft", "known_error": "On oxides and halides in our tests, it missed measured formation enthalpies by 0.07 eV per atom and volumes by 1% on average. Its competing phases and elements may have used any of our builds. Put on one zero, their energies agreed within 0.13 meV per atom in nine of ten, but about one magnetic run in fifty ended in another state."}, "notes": ["A learned potential took the relaxation's first steps, and DFT finished it. No distortion of lower symmetry was looked for, except any that an order of spins or orbitals brings, so the crystal may be unstable against one.", "The hull is built from a list of measured and predicted phases of these elements, in the same method. Most of those were relaxed by a learned potential and then loosely by DFT, which in a few left the potential's cell as it was.", "In our tests the cohesive energies of 22 transition metals missed by 0.4 eV per atom on average, and a compound carries its elements' errors in proportion.", "A label such as O1 counts that element's sites, in the structure's order.", "The formation energy is relative to fcc Cu, hcp Mg, bcc V and O₂ molecules.", "Our list of phases has no other structure of this formula, so none was compared.", "r²SCAN binds monovalent Cu in oxides too weakly against divalent Cu and the metal, by about 0.1 eV for each Cu atom in our test against measurement. So it makes Cu₂O unstable against CuO and Cu, though the real one is stable.", "r²SCAN puts Cu's and Ag's filled d levels too high, so such a compound's gap is typically 0.8 to 1.5 eV too narrow, and can close."], "structure": {"cell": {"a": 5.7, "b": 8.624, "c": 6.246}, "sites": [["Cu", "4c", 0, 0.3362, 0.25], ["Mg", "4a", 0, 0, 0], ["V", "4c", 0, 0.6436, 0.25], ["O", "8f", 0, 0.2412, 0.5299], ["O", "8g", 0.2479, 0.0231, 0.25]], "relaxed_in": "r²SCAN", "before_relaxation": {"source": "a calculated one from the Materials Project", "space_group": "Cmcm", "cell": {"a": 5.796, "b": 8.782, "c": 6.34}, "sites": [["Cu", "4c", 0, 0.3335, 0.25], ["Mg", "4a", 0, 0, 0], ["V", "4c", 0, 0.6434, 0.25], ["O", "8f", 0, 0.2401, 0.5289], ["O", "8g", 0.2469, 0.0235, 0.25]]}}, "values": {"formation_energy_eV_per_atom": -2.278, "energy_above_hull_meV_per_atom": 19, "cohesive_energy_eV_per_atom": 5.37, "band_gap_eV": 1.35, "gap_is_direct": false, "least_direct_gap_eV": 1.54, "density_g_per_cm3": 4.39, "volume_Å3_per_atom": 10.97, "magnetic_order": "none", "dimensions_of_bonding": 3, "is_polar": false, "nearest_neighbours_Å": {"V–O": 1.7, "Cu–O": 1.93, "Mg–O": 2.09}, "neighbours": {"Cu": "4 O (2 at 1.93 and 2 at 2.16 Å) and 1 V at 2.65 Å [CuO₄, with angles of 83, 108 and 130°]", "Mg": "6 O (2 at 2.09 and 4 at 2.12 Å) [MgO₆ octahedron, angles 84 to 96°]", "V": "4 O (2 at 1.70 and 2 at 1.77 Å) and 1 Cu at 2.65 Å [VO₄ tetrahedron]", "O1": "1 V at 1.70 Å, 1 Cu at 1.93 Å and 1 Mg at 2.09 Å", "O2": "1 V at 1.77 Å, 2 Mg at 2.12 Å and 1 Cu at 2.16 Å"}, "shortest_distances_of_other_pairs_Å": {"Mg–Mg": 3.12, "Cu–Mg": 3.29, "Mg–V": 3.45, "V–V": 3.99}, "lowest_mixture_of_other_formulas": [{"formula": "Mg2V2O7", "space_group": "P2_1/c", "share_of_atoms": 0.786, "formation_energy_eV_per_atom": -2.782, "structure_is_from": "the Materials Project"}, {"formula": "CuO", "space_group": "C2/c", "share_of_atoms": 0.143, "formation_energy_eV_per_atom": -0.771, "structure_is_from": "the Materials Project"}, {"formula": "Cu", "share_of_atoms": 0.071}], "energy_above_that_mixture_meV_per_atom": 19}, "notes_on_the_results": {"notes": ["Through its 4 O, Cu shares an edge with 1 V, and corners with 6 Mg and 2 V. Through its 6 O, Mg shares edges with 2 Mg, and corners with 6 Cu and 6 V. Through its 4 O, V shares an edge with 1 Cu, and corners with 2 Cu and 6 Mg.", "The relaxed crystal is itself among the listed phases, one from the Materials Project, and the Materials Project or the COD lists a sample in its space group.", "No moments survive from a start with parallel spins.", "The band gap is indirect, from a point near k = (0, 1, 0.4) to Γ. The least direct gap lies at a point near k = (0, 1, 0.27). Here k is in the reciprocal axes of the conventional cell."]}, "run_times": {"relaxation_and_ground_state": ["r²SCAN single point, 2 runs (14 atoms): 13 s (60 k-points, spin-polarised) and 15 s (294 k-points) on 4 vCPUs (AMD EPYC).", "r²SCAN relaxation (14 atoms, 60 k-points, 6 steps): 13 s on 4 vCPUs (AMD EPYC).", "r²SCAN single point with band energies, 3 runs (14 atoms, 60 k-points): from 5 s (bands at 33 k-points) to 15 s (bands at 92 k-points) on 4 vCPUs (AMD EPYC), summing to 28 s.", "Together these used 4.6 vCPU-minutes."]}}